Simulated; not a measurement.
{"formula": "Zr4GeP", "space_group": "P4/mcc", "property": "surface energy and work function", "of": {"face": "(1 1 2)", "termination": "Zr, with Zr2GeP at 0.74 Å beneath it as cut"}, "method": {"name": "r²SCAN on a slab", "program": "dft", "known_error": "In our r²SCAN tests, work functions were 0.2 eV too low on average and up to 0.7 (37 faces of 16 crystals), and five elements' mean surface energies within 21% of measurement; compounds' are untested."}, "notes": ["The surface stress is rough: in our test on one face of a metal, it went from 0.8 to 1.9 N/m with the mesh and the thickness.", "The slab is bare and stoichiometric. A learned potential (PET-OMat) chose its cut and starting positions, from which r²SCAN relaxed it. A reconstruction may have been missed, and no other thickness was tried."], "structure": {"cell": {"a": 6.541, "c": 5.394}, "sites": [["Zr", "8m", 0.1644, 0.3465, 0], ["Ge", "2a", 0, 0, 0.25], ["P", "2c", 0.5, 0.5, 0.25]], "relaxed_in": "r²SCAN", "starting_structure": "a calculated one from the Alexandria database", "slab": {"atoms": 60, "thickness_A": 11.6, "surface_cell": {"a": 9.25, "b": 10.71, "gamma": 90.0}}}, "values": {"surface_energy_J_per_m2": 1.9, "work_function_eV": 3.41, "tensile_surface_stress_averaged_over_directions_N_per_m": 1.9, "outer_atoms_move_out_from_slab_middle_A": {"Zr": -0.23}}, "ground_state": {"method": "r²SCAN", "program": "dft", "energy_above_hull_meV_per_atom": 16, "magnetic_order": "none"}, "notes_on_the_results": {"notes": ["The cut breaks 32.3 Zr–Zr (3.18 to 3.55 Å), 8.1 Zr–Ge (2.85 Å), 8.1 Zr–P (2.77 Å), 2.0 Ge–Ge (2.70 Å) and 2.0 P–P (2.70 Å) bonds per nm², for the two new faces together."]}, "run_times": {"this_property": ["The learned potential PET-OMat, first guess at the structure, which DFT may not use (12 atoms): 9 s on 4 vCPUs (Intel Xeon).", "The learned potential PET-OMat, screening and relaxations of candidate slabs, 3 runs (at most 112 atoms): from 41 s (1 face) to 3.4 min (13 faces) on 16 vCPUs (AMD EPYC), summing to 4.9 min.", "r²SCAN relaxation in a fixed cell, 5 runs (cell with vacuum): from 23 s (24 atoms, 36 k-points, 5 steps) to 2.1 min (60 atoms, 16 k-points, 6 steps) on 16 vCPUs, summing to 4.7 min.", "r²SCAN single point, 9 runs: from 14 s (12 atoms, 1,053 k-points) to 76 s (60 atoms, 36 k-points, cell with vacuum) on 16 vCPUs, summing to 6.2 min.", "Together these used 4.2 vCPU-hours.", "These runs were for 5 cuts of its faces together."]}}